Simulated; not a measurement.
{"formula": "Bi2AuO5", "space_group": "P4/ncc", "property": "electric field gradients and quadrupole couplings", "method": {"name": "r²SCAN", "program": "dft", "known_error": "These runs use's own PAW data, which differ from the ground state's."}, "notes": ["Spin–orbit coupling is left out, which can move the gradients at and beside Bi and Au. In our tests it moved some heavy elements' by next to nothing, and Bi's in Bi₂Se₃ by over half."], "caution": "Some of these results are doubtful; see the notes after them.", "values": {"sites": {"Bi": {"Vzz_1e21_V_per_m2": -8.72, "asymmetry": 0.52, "Vzz_axis": "at right angles to c", "isotope": "209Bi", "quadrupole_coupling_size_MHz": 88.9, "highest_NQR_line_MHz": 14.5}, "Au": {"Vzz_1e21_V_per_m2": 1.26, "asymmetry": 0.0, "isotope": "197Au", "quadrupole_coupling_size_MHz": 16.7, "highest_NQR_line_MHz": 8.36}, "O1": {"Vzz_1e21_V_per_m2": 3.09, "asymmetry": 0.0, "isotope": "17O", "quadrupole_coupling_size_MHz": 1.91, "highest_NQR_line_MHz": 0.573}, "O2": {"Vzz_1e21_V_per_m2": 7.97, "asymmetry": 0.97, "isotope": "17O", "quadrupole_coupling_size_MHz": 4.93, "highest_NQR_line_MHz": 1.31}}}, "structure": {"origin_choice": 2, "cell": {"a": 8.665, "c": 5.772}, "sites": [["Bi", "8f", 0.1026, 0.8974, 0.25], ["Au", "4c", 0.25, 0.25, 0.102], ["O", "4b", 0.75, 0.25, 0], ["O", "16g", 0.0358, 0.171, 0.1151]], "relaxed_in": "r²SCAN", "starting_structure": "a calculated one from the Materials Project"}, "ground_state": {"method": "r²SCAN", "program": "dft", "energy_above_hull_meV_per_atom": 27, "magnetic_order": "none"}, "notes_on_the_results": {"notes": ["The gradients are for atoms at rest. Vzz is the tensor's principal value of largest size. A coupling is the size of eQVzz/h, for the isotope's tabulated quadrupole moment Q (Stone, IAEA, INDC(NDS)-0833, 2021, and for Bi arXiv:2503.19488). A site's number counts its element's sites in the structure's order.", "By Löwdin's projections in the DFT code, Bi's p orbital along the axis of Vzz holds 0.54 electrons, and the two across it 0.53 each on average. These counts move charge from anions to cations, so they compare only between sites with like neighbours, and to about 0.03 electron. In our tests an imbalance of under 0.2 electron followed the gradient poorly.", "The gradient at Au is less sure than the known error says. Those of linear gold(I) were 11 to 38% too small, and those of square-planar gold(III) up to 1.9 mm/s off, most of all where the measured one is near zero.", "At Au, O1 and O2, a coarser mesh of k-points may change the gradient by up to a quarter, or by 0.04 × 10²¹ V/m² where it is small.", "Where the asymmetry is near 1, Vzz's sign and axis say little.", "The remaining notes are on the crystal's structure and ground state.", "The ground state's Fermi level lies about 0.6 eV below a gap of about 1.1 eV, with 4 holes between them for every 32 atoms."]}, "run_times": {"this_property": ["r²SCAN single point with electric field gradients (32 atoms, 250 k-points): 56 s on 4 vCPUs (Intel Xeon).", "r²SCAN single point with electric field gradients on a coarser k-mesh as a check (32 atoms, 175 k-points): 42 s on 4 vCPUs (Intel Xeon).", "r²SCAN single point (32 atoms, 192 k-points): 35 s on 16 vCPUs (Intel Xeon).", "Together these used 16 vCPU-minutes."]}}